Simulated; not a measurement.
{"formula": "Ag3VTe4", "space_group": "P-43m", "property": "refractive index and optical absorption", "method": {"name": "r²SCAN+rVV10 by independent particles, moved to HSE06's gap, without excitons, local fields, phonons or spin–orbit coupling", "program": "dft", "known_error": "In our tests on 54 crystals with direct gaps over 1.2 eV, it missed the refractive index measured below the gap by 3% on average, while Abbe numbers were about a quarter too high, and absorption near the edge was often only half the measured."}, "notes": ["If p, d or f levels of Te form a band edge, spin–orbit coupling mixes them, which can brighten a weak or forbidden transition, though not one that parity forbids.", "The onsets share the error of HSE06's gap. In our tests on nine compounds of Cu with an early transition metal, HSE06 was usually too wide, by 0.3 eV on average, and in two such oxides of Ag it was within 0.25.", "Coordinates of k are in the reciprocal axes of the conventional cell.", "The remaining notes are on the crystal's structure and ground state.", "r²SCAN+rVV10 puts Cu's and Ag's filled d levels too high, so such a compound's gap is typically 0.6 to 1.1 eV too narrow, and can close."], "caution": "Some of these results are doubtful; see the notes after them.", "structure": {"cell": {"a": 6.316}, "sites": [["Ag", "3c", 0, 0.5, 0.5], ["V", "1b", 0.5, 0.5, 0.5], ["Te", "4e", 0.2602, 0.2602, 0.2602]], "relaxed_in": "r²SCAN+rVV10", "starting_structure": "a calculated one, made by putting other elements into a structure from the Materials Project or the Crystallography Open Database and relaxing it with the learned potential PET-OMat"}, "values": {"refractive_index_at_long_wavelengths": 3.03, "electronic_permittivity": 9.18, "refractive_index_at_589_nm": 2.96, "abbe_number": null, "onset_of_direct_absorption_at_1_per_μm_eV": 1.66, "onset_above_band_gap_eV": 0.47, "onset_of_direct_absorption_at_10_per_μm_eV": 1.82, "direct_absorption_at_589_nm_per_μm": 29, "efficiency_of_an_ideal_solar_cell_0.5_μm_thick_by_direct_absorption_percent": 20.1}, "ground_state": {"method": "r²SCAN+rVV10", "program": "dft", "energy_above_hull_meV_per_atom": 105, "magnetic_order": "none"}, "notes_on_the_results": {"notes": ["Every transition is moved up by 0.43 eV, which makes the least direct gap 1.34 eV, as in HSE06. The band gap in HSE06 is 1.19 eV, and without phonons nothing is absorbed between the two.", "The transition across r²SCAN+rVV10's least direct gap, at a point near k = (0.5, 0.5, 0.07), is forbidden or nearly so: its Kane energy 2|p|²/m is under 0.01 eV. The first transition at that point whose mean Kane energy is 1 eV or more lies 1.93 eV higher.", "Direct absorption that is under 1 per μm, but can still matter in a thick piece, begins at the least direct gap of 1.34 eV.", "Up to 8 eV, the mean ε₂, smoothed, has 5 peaks, of which the lowest in energy and the most prominent are 13 at 1.9 eV, 10 at 2.4 eV, 9.3 at 3.7 eV and 7.1 at 6.7 eV.", "Light of 589 nm lies above the direct gap, so the index there is the real part of a complex one, which we haven't tested and which can change fast with the wavelength. The index doesn't rise from 656 nm to 486, where it is 5.01 and 2.21, so it has no Abbe number.", "Sunlight (AM1.5G) offers 40.3 mA/cm² above the band gap of 1.19 eV, of which a film 500 nm thick on a mirror, with no reflection at its front, absorbs 24.7 by direct transitions. With only the radiative loss of a perfect absorber with that gap, a film's efficiency would be 20.1%.", "Spin–orbit coupling, which is left out, narrows the band gap by 0.10 eV, but hardly changes the least direct one."]}, "run_times": {"this_property": ["HSE06 single point with band energies (8 atoms, 54 k-points, bands at 3 k-points): 31 s on 16 vCPUs (AMD EPYC).", "r²SCAN+rVV10 single point with independent-particle optics, 2 runs (8 atoms, 128 k-points): 24 s (1 k-point for the optics, 19 empty bands) and 1.9 min (50 empty bands) on 4 vCPUs (AMD EPYC).", "Together these used 18 vCPU-minutes."]}}